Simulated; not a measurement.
{"formula": "BaYCo4O7", "space_group": "Cmc2_1", "property": "electronic permittivity and Born charges", "method": {"name": "HSE06 perturbation theory, with the ions held, on the structure from r²SCAN+U (U = 2.3 eV on Co), in its magnetic order", "program": "dft", "known_error": "In our tests of HSE06 on 15 magnetic insulators, beside four in which it gave no value or didn't finish, the electronic permittivity was typically 6% from the measured one, and no crystal's mean error was much over 10%, except in two compounds of Eu, whose values were 20 and 51% too high."}, "notes": ["The indices and the reflectance, at normal incidence, hold well below the gap and above the vibrations, and the polarisability is by Clausius and Mossotti's relation. A single permittivity is a mean over directions, and the single index and the reflectance follow from the mean electronic permittivity. The principal indices are listed lowest first, and the birefringence is their spread.", "Tensors have x along a and y in the plane of a and b, and a Born tensor is that of the atom at its site's listed position, with a row for each direction of the field. An element's sites are numbered in the structure's order.", "The structure's stability wasn't tested in HSE06.", "The remaining notes are on the crystal's structure and ground state.", "In our tests on oxides, the gap in r²SCAN with a U missed measured ones by 0.5 eV on average, and was about as often too wide as too narrow.", "r²SCAN+U can choose the wrong magnetic order, or give one to a crystal that really has none.", "With a U, an order of the d orbitals can distort a crystal far more than it really does."], "caution": "Some of these results are doubtful; see the notes after them.", "values": {"electronic_permittivity": 4.36, "refractive_index": 2.09, "principal_refractive_indices": [2.062, 2.086, 2.113], "birefringence": 0.05, "reflectance_below_the_gap": 0.124, "electronic_polarisability_Å3_per_formula_unit": 22.5, "electronic_permittivity_tensor": [[4.25, 0, 0], [0, 4.35, 0], [0, 0, 4.46]], "born_charges_e": [{"site": "Ba", "mean": 2.74, "tensor": [[2.61, 0, 0], [0, 2.71, 0.25], [0, 0.28, 2.91]]}, {"site": "Y", "mean": 4.15, "tensor": [[4.37, 0, 0], [0, 4.32, -0.05], [0, -0.09, 3.76]]}, {"site": "Co1", "mean": 2.01, "tensor": [[2.29, 0, 0], [0, 1.78, 0.02], [0, 0.26, 1.95]]}, {"site": "Co2", "mean": 3.1, "tensor": [[3.13, 0, 0], [0, 2.85, -0.37], [0, -0.52, 3.32]]}, {"site": "Co3", "mean": 2.04, "tensor": [[2.06, -0.04, -0.38], [-0.1, 2.13, 0], [-0.11, -0.13, 1.93]]}, {"site": "O1", "mean": -2.31, "tensor": [[-2.56, 0, 0], [0, -2.44, 0.34], [0, 0.4, -1.94]]}, {"site": "O2", "mean": -2.32, "tensor": [[-1.63, 0, 0], [0, -3.04, -0.02], [0, 0.31, -2.28]]}, {"site": "O3", "mean": -2.13, "tensor": [[-1.84, 0, 0], [0, -1.73, 0.22], [0, 0.09, -2.81]]}, {"site": "O4", "mean": -2.34, "tensor": [[-2.74, 0.66, -0.03], [0.63, -1.92, 0.04], [0.06, -0.02, -2.35]]}, {"site": "O5", "mean": -2.33, "tensor": [[-2.51, 0.05, 0.36], [0.16, -2.43, 0.17], [0.34, 0.19, -2.05]]}]}, "structure": {"cell": {"a": 6.335, "b": 10.946, "c": 10.29}, "sites": [["Ba", "4a", 0, 0.1832, 0], ["Y", "4a", 0, 0.1534, 0.3687], ["Co", "4a", 0, 0.3411, 0.6764], ["Co", "4a", 0, 0.4985, 0.4387], ["Co", "8b", 0.2457, 0.098, 0.6917], ["O", "4a", 0, 0.0327, 0.7811], ["O", "4a", 0, 0.3354, 0.4851], ["O", "4a", 0, 0.4923, 0.2555], ["O", "8b", 0.2299, 0.4118, 0.0014], ["O", "8b", 0.2351, 0.2286, 0.2298]], "relaxed_in": "r²SCAN+U (U = 2.3 eV on Co)", "starting_structure": "a measured one from the Crystallography Open Database"}, "ground_state": {"method": "r²SCAN+U", "program": "dft", "energy_above_hull_meV_per_atom": 9, "magnetic_order": "antiferromagnetic"}, "notes_on_the_results": {"notes": ["Where the gap without exact exchange is narrow or closed, as it is here, HSE06's electronic permittivity can be far off.", "The remaining notes are on the crystal's structure and ground state.", "The crystal's relaxation began in space group P6_3mc with 26 atoms in the primitive cell, and didn't keep that symmetry."]}, "run_times": {"this_property": ["HSE06 single point (52 atoms, 12 k-points, spin-polarised): 63 min on 16 vCPUs (AMD EPYC).", "HSE06 DFPT permittivity and Born charges with their ground state (52 atoms, 12 k-points, spin-polarised): 5.4 h on 32 vCPUs (AMD EPYC).", "Together these used 189 vCPU-hours."]}}